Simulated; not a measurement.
{"formula": "CrPSe4", "space_group": "P-1", "property": "effective masses", "method": {"name": "r²SCAN+rVV10 without spin–orbit coupling or phonons, as the bare bands' conductivity masses, averaged over each edge's carriers at 300 K", "program": "The DFT code and BoltzTraP2 26.3.1", "known_error": "We have no test on magnets, whose masses depend strongly on the functional."}, "notes": ["A carrier's mass is the harmonic mean over directions.", "The distance to the next band is the least at one k-point, among the states within 0.1 eV of the edge.", "The moments are held in their order, which a real crystal may have lost at 300 K. Another order, even of nearly the same energy, can halve or double a heavy mass.", "The remaining notes are on the crystal's structure and ground state.", "Without a U, the gap in r²SCAN+rVV10 of a compound with moments on an open d shell can be several times too narrow.", "r²SCAN+rVV10 can choose the wrong magnetic order, or give one to a crystal that really has none."], "caution": "The crystal's structure or ground state is in some doubt; see the notes after the results.", "values": {"electron_mass_mₑ": 1.5, "electron_masses_by_direction_mₑ": {"at 4° from a": 0.71, "at 12° from b": 2.2, "at 12° from the normal to the ab plane": 12}, "electron_density_of_states_mass_mₑ": 2.6, "effective_density_of_conduction_states_at_300_K_per_cm3": 1.1e+20, "distance_to_the_next_conduction_band_of_its_spin_eV": 0.34, "hole_mass_mₑ": 3.0, "hole_masses_by_direction_mₑ": {"along a": 1.4, "at 19° from b": 4.7, "at 19° from the normal to the ab plane": 14}, "hole_density_of_states_mass_mₑ": 5.3, "effective_density_of_valence_states_at_300_K_per_cm3": 3e+20, "distance_to_the_next_valence_band_of_its_spin_eV": 0.0}, "structure": {"cell": {"a": 6.192, "b": 6.89, "c": 7.175, "alpha": 86, "beta": 80.29, "gamma": 90.4}, "sites": [["Cr", "2i", 0.2252, 0.3818, 0.1207], ["P", "2i", 0.2956, 0.7202, 0.7795], ["Se", "2i", 0.0574, 0.7393, 0.5904], ["Se", "2i", 0.0705, 0.7279, 0.0613], ["Se", "2i", 0.4212, 0.0869, 0.2505], ["Se", "2i", 0.4576, 0.4286, 0.7814]], "relaxed_in": "r²SCAN+rVV10", "starting_structure": "a calculated one from the Alexandria database"}, "ground_state": {"method": "r²SCAN+rVV10", "program": "dft", "energy_above_hull_meV_per_atom": 51, "magnetic_order": "antiferromagnetic", "kind_of_order_is_decided_in_this_method": false}, "notes_on_the_results": {"notes": ["The magnetic cell is twice as large as the crystal's primitive cell. That folds the bands, so the next band can be the same one, brought from another wavevector.", "The remaining notes are on the crystal's structure and ground state.", "The crystal lies 51 meV per atom above another structure of this formula, one built by analogy in space group C2/m.", "The magnetic order is undecided, since the lowest states are too close to rank with confidence.", "The gap depends on the order: in r²SCAN+rVV10 and on the same k-points, another state, with a net moment of 3.0 μB per formula unit, has a gap that is 0.13 eV narrower."]}, "run_times": {"this_property": ["r²SCAN+rVV10 single point with band energies, 6 runs (24 atoms, 72 k-points, spin-polarised): from 27 s (bands at 1 k-point) to 3.1 min (bands at 320 k-points) on 16 vCPUs (AMD EPYC), summing to 11 min.", "BoltzTraP2, band interpolation and Boltzmann transport (24 atoms, 12 bands, 560 irreducible k-points): 6 s on 4 vCPUs (AMD EPYC).", "Together these used 2.9 vCPU-hours."]}}